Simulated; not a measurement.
{"formula": "ZnS", "space_group": "P3m1", "property": "orbital make-up of the electronic states", "method": {"name": "r²SCAN, with Löwdin's projections of the states", "program": "our DFT code", "known_error": "In our tests on 61 crystals, our DFT code and VASP agreed within 0.05 eV on a centre and 1 point on a share nine times in ten, but another choice of orbitals often changes a share by 10 to 60% of itself, and typically moves a centre by 0.1 eV, or by 0.3 for an early metal's d and 0.7 for a metal's p."}, "notes": ["Our DFT code projects the states on free atoms' orbitals, made orthogonal by Löwdin's method, and our own script averages over energy, so counts and shares are approximate.", "A shell's centre is the mean energy of the middle 80% of its filled states, over all its element's atoms, and its marks are the means around their 10% and 90% points. Its count includes its share of the bonds, so a formally empty shell has one too.", "In our tests against measurement (in arXiv:1505.05245 and arXiv:2007.11150), r²SCAN put the d states of Zn and Cd 1.6 to 3.2 eV too high.", "Energies are from the valence-band top, and states are counted down to −17 eV. A shell may have gaps between its marks, so its centre is a mean and needn't be a level. Weight in a distant band can pull a mark far out, and the centre too.", "The shares of the highest filled and the lowest empty state are means over any states that are degenerate with them. Those within 0.3 eV can differ, since a flatter band nearby can outweigh that state.", "The remaining notes are on the crystal's structure and ground state.", "The gap in r²SCAN is typically 20 to 30% too narrow, by our tests."], "caution": "Some of these results are doubtful; see the notes after them.", "structure": {"cell": {"a": 3.811, "c": 68.475}, "sites": [["Zn", "1a", 0, 0, 0], ["Zn", "1a", 0, 0, 0.091], ["Zn", "1a", 0, 0, 0.2273], ["Zn", "1a", 0, 0, 0.3183], ["Zn", "1a", 0, 0, 0.4546], ["Zn", "1a", 0, 0, 0.591], ["Zn", "1a", 0, 0, 0.7273], ["Zn", "1a", 0, 0, 0.8637], ["Zn", "1b", "1/3", "2/3", 0.0455], ["Zn", "1b", "1/3", "2/3", 0.1819], ["Zn", "1b", "1/3", "2/3", 0.3637], ["Zn", "1b", "1/3", "2/3", 0.5001], ["Zn", "1b", "1/3", "2/3", 0.6364], ["Zn", "1b", "1/3", "2/3", 0.7728], ["Zn", "1b", "1/3", "2/3", 0.9091], ["Zn", "1c", "2/3", "1/3", 0.1364], ["Zn", "1c", "2/3", "1/3", 0.2728], ["Zn", "1c", "2/3", "1/3", 0.4092], ["Zn", "1c", "2/3", "1/3", 0.5455], ["Zn", "1c", "2/3", "1/3", 0.6819], ["Zn", "1c", "2/3", "1/3", 0.8182], ["Zn", "1c", "2/3", "1/3", 0.9546], ["S", "1a", 0, 0, 0.0341], ["S", "1a", 0, 0, 0.1251], ["S", "1a", 0, 0, 0.2614], ["S", "1a", 0, 0, 0.3524], ["S", "1a", 0, 0, 0.4887], ["S", "1a", 0, 0, 0.6251], ["S", "1a", 0, 0, 0.7614], ["S", "1a", 0, 0, 0.8978], ["S", "1b", "1/3", "2/3", 0.0796], ["S", "1b", "1/3", "2/3", 0.2159], ["S", "1b", "1/3", "2/3", 0.3978], ["S", "1b", "1/3", "2/3", 0.5342], ["S", "1b", "1/3", "2/3", 0.6705], ["S", "1b", "1/3", "2/3", 0.8069], ["S", "1b", "1/3", "2/3", 0.9432], ["S", "1c", "2/3", "1/3", 0.1705], ["S", "1c", "2/3", "1/3", 0.3069], ["S", "1c", "2/3", "1/3", 0.4433], ["S", "1c", "2/3", "1/3", 0.5796], ["S", "1c", "2/3", "1/3", 0.716], ["S", "1c", "2/3", "1/3", 0.8523], ["S", "1c", "2/3", "1/3", 0.9886]], "relaxed_in": "r²SCAN", "starting_structure": "a calculated one from the Materials Project"}, "values": {"filled_shells": {"Zn 3d": {"electrons_per_atom": 10.0, "centre_eV": -6.13, "lower_mark_eV": -6.5, "upper_mark_eV": -5.2}, "S 3p": {"electrons_per_atom": 5.2, "centre_eV": -2.62, "lower_mark_eV": -5.8, "upper_mark_eV": -0.8}}, "shares_within_0.3_eV_of_the_valence_band_top_percent": {"S 3p": 88, "Zn 3d": 10, "the rest": 2}, "shares_within_0.3_eV_of_the_conduction_band_bottom_percent": {"S 3p": 5, "the rest": 95}, "shares_of_the_highest_filled_state_percent": {"S 3p": 89, "Zn 3d": 10, "the rest": 1}, "shares_of_the_lowest_empty_state_percent": {"the rest": 100}}, "ground_state": {"method": "r²SCAN", "program": "our DFT code", "energy_above_hull_meV_per_atom": 0, "magnetic_order": "none"}, "notes_on_the_results": {"notes": ["The rest of the states lies in shells that aren't named, such as most elements' outer s, or in no orbital, as between the atoms. At the conduction-band bottom it is so large that the named shells are a poor description. Most metals' empty p shells aren't projected on, so their neighbours' counts and shares take in part of that weight."]}, "run_times": {"this_property": ["Our DFT code, r²SCAN single point with density of states (44 atoms, 192 k-points, 867-point k-mesh for the density of states): 8.2 min on 16 vCPUs (Intel Xeon)."]}}